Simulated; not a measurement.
{"material": "amorphous Zr₃₆La₂₆Nb₂₃Y₁₅ oxide", "nominal_atomic_percent": {"La": 8.93, "Nb": 7.9, "O": 65.64, "Y": 5.15, "Zr": 12.37}, "how_its_cells_were_made": "The learned potential PET-MAD-S 1.6 cooled 6 melts of about 100 atoms (starting temperature 3800 to 4400 K) at 84 to 96 K/ps, with its pressure corrected to DFT's, to 45% of their starting temperature, and then to 300 K in a few ps. VASP, in r²SCAN+rVV10 without spin, then relaxed each glass's atoms and volume at 0 K. Springs kept the hot anions from pairing. So fast a quench leaves more disorder than a real glass has, and the composition may really crystallise or unmix.", "cell": "Number 1 of 6. One cell's values scatter about the glass's.", "atoms_in_the_cell": {"La": 9, "Nb": 8, "O": 65, "Y": 5, "Zr": 12}, "structure": {"method": "A learned potential's quench, last relaxed in r²SCAN+rVV10 by our DFT code.", "cubic_cell_side_angstrom": 11.103, "positions_angstrom": {"La": [[5.14, 3.02, 9.91], [6.76, 2.08, 5.87], [10.39, 0.52, 7.19], [3.15, 5.24, 5.15], [10.2, 7.5, 5.29], [9.45, 10.86, 3.95], [1.8, 8.79, 2.68], [7.15, 1.1, 1.67], [1.56, 9.75, 9.71]], "Nb": [[5.67, 8.95, 9.36], [1.84, 9.74, 6.1], [7.76, 0.74, 9.3], [0.93, 5.1, 2.23], [2.72, 1.68, 6.75], [4.27, 10.85, 0.25], [5.94, 4.65, 2.39], [7.12, 5.38, 5.24]], "O": [[8.14, 4.06, 6.45], [0.95, 2.28, 7.67], [5.32, 8.42, 7.62], [4.78, 0.49, 2.01], [1.35, 4.89, 9.22], [5.6, 9.4, 4.12], [6.0, 6.17, 3.73], [2.6, 7.5, 9.67], [4.42, 1.23, 5.8], [7.13, 3.75, 3.8], [2.69, 10.09, 0.83], [11.08, 3.37, 11.09], [5.19, 7.09, 9.95], [7.49, 8.05, 9.59], [0.29, 9.53, 4.96], [2.64, 10.96, 7.47], [7.59, 7.61, 1.37], [5.63, 3.02, 1.32], [9.16, 2.0, 8.48], [4.08, 10.14, 9.58], [6.65, 10.4, 8.52], [1.45, 0.68, 5.5], [10.37, 1.93, 5.13], [11.05, 7.12, 8.88], [0.71, 0.86, 10.36], [8.69, 10.35, 1.81], [2.99, 1.42, 3.41], [8.69, 1.23, 10.92], [11.09, 4.0, 3.78], [10.6, 9.26, 10.83], [1.38, 6.01, 0.62], [6.49, 0.87, 3.96], [3.5, 2.48, 8.28], [10.68, 8.27, 2.68], [3.6, 7.56, 1.71], [0.42, 9.64, 7.68], [4.18, 4.16, 3.12], [0.26, 0.78, 2.45], [8.71, 4.63, 10.37], [3.46, 5.61, 7.41], [9.11, 10.54, 8.97], [9.39, 6.99, 10.77], [0.87, 5.73, 6.24], [1.65, 6.29, 3.45], [9.17, 2.29, 2.26], [5.57, 4.57, 6.03], [8.52, 8.86, 4.52], [6.14, 0.88, 10.58], [2.98, 9.8, 4.5], [3.5, 4.33, 11.02], [7.71, 4.88, 1.58], [9.02, 8.38, 7.14], [8.92, 5.61, 4.46], [8.18, 0.17, 6.12], [6.55, 4.92, 9.18], [10.09, 4.67, 8.24], [2.28, 8.0, 6.54], [3.44, 1.61, 11.1], [7.02, 6.86, 6.3], [10.25, 5.37, 1.72], [1.75, 3.33, 2.12], [2.13, 3.17, 5.48], [5.6, 9.47, 0.45], [5.51, 5.92, 1.03], [6.76, 2.22, 8.36]], "Y": [[10.96, 3.84, 6.36], [5.72, 8.06, 2.38], [7.18, 9.23, 6.17], [5.43, 6.22, 7.81], [1.74, 2.8, 9.76]], "Zr": [[3.63, 2.54, 1.88], [10.66, 5.36, 10.22], [3.48, 6.39, 0.05], [9.11, 4.16, 2.94], [1.72, 6.48, 8.03], [0.99, 2.03, 3.89], [7.41, 6.22, 10.92], [9.51, 8.47, 9.06], [4.6, 0.06, 4.07], [9.41, 8.55, 1.23], [10.55, 1.53, 0.64], [8.3, 3.86, 8.52]]}}, "density": {"method": "The volume that VASP's r²SCAN+rVV10 gave after the learned potential's quench.", "known_error": "It was 4% from the measured density (root mean square) in 45 oxide glasses and dense films.", "g_per_cm3": 5.55}, "thermal_conductivity": {"method": "Calculated by the harmonic theory of Allen and Feldman, in r²SCAN+rVV10 without spin, by our plane-wave PAW DFT code. That relaxed the cell's atoms again at its volume, to 0.003 eV/Å, and found its force constants by perturbation theory, at 500 eV and Γ. They were interpolated to 4×4×4 wavevectors, with the long-ranged forces of the Born charges. A mode's diffusivity sums its couplings to the others by the heat flux, and we gave that sum's delta function a Gaussian's standard deviation of 1 meV, which is four spacings of the lower half of the modes. The modes have Bose–Einstein statistics, and the structure is frozen at every temperature. Anharmonicity, the long free paths of sound waves, any electrons' heat and a film's interfaces are left out.", "known_error": "It usually reads low, and it failed its check on films. For about 55 bulk oxide glasses at room temperature, it gave a median 0.8 of the measured value, and 0.65 to 1.1 for eight in ten. About a quarter of those were measured as diffusivities, which we multiplied by our own heat capacities. For 19 oxide and nitride films the median was 0.8 too, but that range was 0.5 to 1.6, and it predicted the changes between one laboratory's films no better than assuming none. In–Zn and In–Ga–Zn oxides read 0.45 to 0.75, and no oxide of Hf or Zr could be checked. Other temperatures are nearly unchecked, and the cold values can be much lower still, as Si₃N₄'s was at 100 K.", "at_300_k_w_per_m_k": 0.886, "along_x_y_and_z_at_300_k_w_per_m_k": [0.913, 0.871, 0.874], "by_temperature_w_per_m_k": {"100 K": 0.459, "150 K": 0.628, "200 K": 0.747, "250 K": 0.829, "300 K": 0.886, "400 K": 0.956, "500 K": 0.994, "600 K": 1.02}}, "dielectric_response": {"method": "Perturbation theory in r²SCAN+rVV10 by our DFT code, on a shifted 2×2×2 mesh, with the ions' part from the harmonic modes at Γ. One soft mode can dominate that part in a cell.", "known_error": "These weren't themselves checked against measurements. In 356 oxide cells both constants were a median 2% above those of a method in VASP, whose static constant erred by about 25% against measured oxides. That one was 1.6 to 1.8 times too high for five of nine films with much La or Zr, and only 0.4 to 0.6 of the four highest measured constants, those of Nb₂O₅, SrTa₂O₆, LaLuO₃ and a bismuth borate.", "electronic_dielectric_constant": 4.53, "static_dielectric_constant": 26.6, "mean_born_charges_e": {"La": 4.33, "Nb": 5.96, "O": -2.58, "Y": 3.89, "Zr": 5.11}}, "run_times": ["r²SCAN+rVV10 relaxation, perturbation theory with a field and Allen–Feldman sums in our DFT code (99 atoms): 506 s on 16 vCPUs (AMD EPYC)."]}